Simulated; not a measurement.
{"step": "Sc(N(CH3)2)* + H* → Sc* + HN(CH3)2*", "face": "Al₃Sc(111)", "about": "Part of a network of reactions for the thermal atomic layer deposition of Al3Sc on itself. The slab was cut from the crystal at rev-vdW-DF2's lattice (a = 4.094 Å), and is 7.3 Å thick, with its lowest 50% of atoms held and Al and Sc outermost. In rev-vdW-DF2 it had the lowest surface energy of 9 endings of 5 low-index faces that aren't polar, each in its smallest cell, at chemical potentials midway between those of the film's equilibria with its two neighbouring solids. In rev-vdW-DF2's tests of this slab with Cl, CO and an adatom, a finer k-mesh than the energies' moved an energy of adsorption by up to 0.03 eV (2.3%), a wider cell (where the site was the same) by 0.04 eV (2.8%), and more held layers by 0.11 eV (7.6%), where the percentages are of those energies' mean size.", "method": "Plane-wave PAW DFT in our DFT code. rev-vdW-DF2 made the structures and vibrations, from starts that learned potentials proposed, and r²SCAN+rVV10, optB88-vdW and RPBE are single points on those structures. optB88-vdW is close kin to rev-vdW-DF2, so their agreement shows little, and RPBE has no dispersion, so it binds large fragments too weakly. A star marks what is adsorbed. Each fragment is alone in its cell on a clean face, where a film that grows is crowded and rough. Energies are electronic, with no zero-point energy unless they say so. The slab is Al48Sc16, with its lowest 32 atoms held, in a cell of 1.16 nm² by 25 Å, with a dipole correction. Its k-mesh is 2×2 shifted for structures and 3×3 shifted for energies, which are extrapolated from a Gaussian smearing of 0.2 eV. Each energy had a search for lower electronic states. rev-vdW-DF2's also tested for a magnet, and the other methods have spin only where it found one. Wavenumbers are with the slab held still, so by the reduced mass the stretch of a bond to one of its atoms is too low, by up to about half where that atom is much the lighter. Reactants and products are each at their lowest found, and apart, from runs that aren't among those timed here. Atoms count as bonded within 1.22 times the sum of their covalent radii plus 0.1 Å, and hollows of different stacking aren't told apart.", "search": "The learned potential PET-MAD began 18 scans and 40 guesses with the bonds half made, and refined the lowest. Another learned potential climbed from 32 copies of the lowest tops. DFT tried 2 of the lowest paths, and a lower one may exist. Moves between sites and conformers are taken to be faster than the step. One calculator jumped between all these structures, which is the likely cause of any warning on its trajectory's energy.", "known_errors": ["Against 15 barriers of small molecules on Ru, Rh, Ir and NiAl, derived from measurements (three are those of functionals that match molecular beams, one of them RPBE), the mean absolute error was 0.41 eV (46% of the mean size) in rev-vdW-DF2, 0.50 (55%) in r²SCAN+rVV10, 0.35 (39%) in optB88-vdW and 0.16 (18%) in RPBE. On average rev-vdW-DF2 put the 7 from the gas 0.56 eV (77%) too low, the 5 splittings on the surface 0.29 eV (31%) too low and the 3 recombinations 0.28 eV (22%) too high. In rev-vdW-DF2, 29 differences between them of over 0.2 eV (0.87 on average) were 58% off, and 86% had the right sign. So rev-vdW-DF2 missed our pass mark (0.2 eV and 25%, with differences under 50% off and 85% right in sign). RPBE met it. Trends between faces are barely tested. No measured case had a halogen, a precursor or a large ligand, or was on Mo or a silicide.", "In all 26 whole reactions that were checked against tabulated enthalpies (of metal halides, carbonyls and RuO₄), all four methods put the way from the gaseous precursor to the film too far uphill, by a mean 1.6 to 1.9 eV a molecule (47% to 57% of the mean size). Their spread doesn't show this error, and how it's shared among the steps is unknown.", "A random 162 steps were searched again on PET-MAD alone, about three times as hard and from another seed. In rev-vdW-DF2 its top was over 0.1 eV lower (about 14% of a typical barrier) in 24, and that much higher in 11. Only 10 of the lower ones were converged saddles that lead to the products, and those were at most 0.5 eV lower.", "As a test of the program alone, VASP made r²SCAN+rVV10 single points on the same structures for 1099 steps of smaller fragments without spin. Its barriers differed from our DFT code's by a mean 0.004 eV (0.6% of their mean size), and by at most 0.03."], "outcome": "The top is a saddle that was converged on DFT's forces, with a negative curvature along its mode. DFT relaxations from its two sides gave the structures before and after it. Those could stop at 0.05 eV/Å, so either may be a shelf and no true minimum. It's the highest point of a path of several stages, not all of which DFT followed.", "top_above_the_reactants_eV": {"rev-vdW-DF2": 1.23, "r²SCAN+rVV10": 1.31, "optB88-vdW": 1.29, "RPBE": 1.0, "range": "0.31 eV, 26% of their mean size (0.08 eV without RPBE)"}, "reaction_energy_eV": {"rev-vdW-DF2": 0.98, "r²SCAN+rVV10": 1.1, "optB88-vdW": 1.02, "RPBE": 0.74, "range": "0.36 eV, 38% of their mean size (0.12 eV without RPBE)", "signs": "agree"}, "rates": {"about": "By transition-state theory, at kT/h over the highest in free energy of the top and the two sides, with no tunnelling, diffusion or count of equivalent paths. Where two fragments meet, a constant is per site, and is to be multiplied by both coverages. The adsorbate's atoms vibrate harmonically on a rigid slab, with imaginary modes and those under 50 cm⁻¹ raised to that, which understates the entropy of what is loosely bound.", "°C": [200, 300, 400], "forward": {"rev-vdW-DF2_zero_point_change_to_the_top_eV": 0.0, "rev-vdW-DF2_prefactor_over_the_top_at_300_°C_per_s": "1.2e+14", "log10_rate_constant_per_s": {"rev-vdW-DF2": [0.9, 3.2, 4.9], "r²SCAN+rVV10": [-0.1, 2.4, 4.2], "optB88-vdW": [0.3, 2.7, 4.5], "RPBE": [3.3, 5.3, 6.6], "range": [3.4, 2.9, 2.4], "range_without_RPBE": [1.0, 0.8, 0.7]}}, "backward": {"rev-vdW-DF2_zero_point_change_to_the_top_eV": -0.22, "rev-vdW-DF2_prefactor_over_the_top_at_300_°C_per_s": "1.3e+13", "log10_rate_constant_per_s": {"rev-vdW-DF2": [12.8, 12.9, 13.0], "r²SCAN+rVV10": [13.0, 13.1, 13.1], "optB88-vdW": [12.5, 12.7, 12.8], "RPBE": [12.6, 12.8, 12.9], "range": [0.5, 0.4, 0.3], "range_without_RPBE": [0.5, 0.4, 0.3]}}}, "in_rev-vdW-DF2": {"apart": {"Sc(N(CH3)2)*": "Sc to 3 Al and 1 Sc; N to 1 Sc", "H*": "H to 2 Al and 1 Sc", "Sc*": "Sc to 3 Al", "HN(CH3)2*": "N to 1 Sc"}, "along_the_path": {"before": {"eV_against_the_top_on_the_structures_mesh": -0.99, "parting_Sc1–N6_Å": 1.96, "forming_N6–H11_Å": 3.24, "bonded": "Sc to 3 Al and 1 Sc; H to 1 Al and 1 Sc"}, "top": {"eV_against_the_top_on_the_structures_mesh": 0.0, "parting_Sc1–N6_Å": 2.09, "forming_N6–H11_Å": 1.45, "bonded": "Sc to 3 Al"}, "after": {"eV_against_the_top_on_the_structures_mesh": -0.53, "parting_Sc1–N6_Å": 2.31, "forming_N6–H11_Å": 1.04, "bonded": "Sc to 3 Al"}}, "at_the_top": {"bonds_to_the_slab_Å": {"Sc1–Al(s)": [2.73, 2.76, 2.85]}, "own_bonds_Å": {"Sc1–N6": 2.09, "C2–N6": 1.46, "N6–C7": 1.46, "Sc1–H11": 1.98}, "bader_charge_e": 0.62, "bader_charges_e": {"Sc1": 1.24, "C2": 0.3, "N6": -1.07, "C7": 0.32}, "work_function_eV": {"clean": 4.43, "with_it": 3.42}, "largest_move_of_a_slab_atom_Å": 0.25, "wavenumbers_cm-1": "1150i 47 56 70 102 117 135 185 214 223 299 366 505 895 902 1028 1070 1097 1136 1216 1284 1382 1405 1418 1433 1435 1451 2864 2876 2943 2952 2977 2991", "structure_Å": "Sc1 0.00 0.00 1.91; C2 2.34 -1.41 3.47; H3 2.87 -2.32 3.11; H4 2.82 -0.53 3.03; H5 2.44 -1.36 4.57; N6 0.92 -1.45 3.11; C7 0.25 -2.65 3.60; H8 0.75 -3.57 3.23; H9 0.28 -2.67 4.70; H10 -0.80 -2.68 3.27; H11 0.96 -1.72 1.69; Al(s) -0.15 -1.73 -0.19; Al(s) -1.71 1.06 -0.10; Al(s) 1.49 1.11 -0.13"}}, "run_times": ["a search for a fragment's poses with the learned potential PET-MAD (74 atoms): 647 s on 16 vCPUs (AMD EPYC).", "a search for a step's saddles with the learned potential PET-MAD (75 atoms): 1,716 s on 16 vCPUs (AMD EPYC).", "rev-vdW-DF2 search for a saddle and its ends in our DFT code, with the learned potential PET-MAD choosing the steps (75 atoms): 761 s on 16 vCPUs (AMD EPYC).", "rev-vdW-DF2 relaxation of a slab in our DFT code (64 atoms): 17 s on 16 vCPUs (AMD EPYC).", "rev-vdW-DF2 single point on a slab in our DFT code, with a search for lower electronic states, 3 runs (64 to 75 atoms): 14 to 237 s each on 16 vCPUs (AMD EPYC).", "r²SCAN+rVV10 single point on a slab in our DFT code, with a search for lower electronic states, 2 runs (64 to 75 atoms): 59 to 106 s each on 16 vCPUs (AMD EPYC).", "optB88-vdW single point on a slab in our DFT code, with a search for lower electronic states, 2 runs (64 to 75 atoms): 23 to 45 s each on 16 vCPUs (AMD EPYC).", "RPBE single point on a slab in our DFT code, with a search for lower electronic states, 2 runs (64 to 75 atoms): 12 to 35 s each on 16 vCPUs (AMD EPYC).", "searches for saddles and their ends with a learned potential, and not DFT (75 atoms): 32 s on one shared H100.", "rev-vdW-DF2 force constants of an adsorbate by finite differences in our DFT code, 2 runs (75 atoms): 500 to 785 s each on 16 vCPUs (AMD EPYC, Intel Xeon)."]}